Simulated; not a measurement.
{"formula": "YPd4CuIn2", "space_group": "R-3m", "property": "orbital make-up of the electronic states", "method": {"name": "r²SCAN, with Löwdin's projections of the states", "program": "our DFT code", "known_error": "In our tests on 61 crystals, our DFT code and VASP agreed within 0.05 eV on a centre and 1 point on a share nine times in ten, but another choice of orbitals often changes a share by 10 to 60% of itself, and typically moves a centre by 0.1 eV, or by 0.3 for an early metal's d and 0.7 for a metal's p."}, "notes": ["Our DFT code projects the states on free atoms' orbitals, made orthogonal by Löwdin's method, and our own script averages over energy, so counts and shares are approximate.", "A shell's centre is the mean energy of the middle 80% of its filled states, over all its element's atoms, and its marks are the means around their 10% and 90% points. Its count includes its share of the bonds, so a formally empty shell has one too.", "Energies are from the Fermi level, and states are counted down to −12 eV, or −17 for Y 4d, In 5s and In 5p. A shell may have gaps between its marks, so its centre is a mean and needn't be a level. Weight in a distant band can pull a mark far out, and the centre too.", "Densities of states are of both spins, and are converged to about 5%, except beside narrow peaks and in dips. Those at the Fermi level are averaged over about 0.1 eV, so beside a steep edge they take in its tail.", "The rest of the states lies in shells that aren't named, such as most elements' outer s, or in no orbital, as between the atoms. Most metals' empty p shells aren't projected on, so their neighbours' counts and shares take in part of that weight.", "The d shell of Y is wide enough to take in part of the neighbours' states, so its weight in the filled states and at the Fermi level can be too high.", "These states are calculated without spin–orbit coupling, which would split In 5p."], "values": {"filled_shells": {"Y 4d": {"electrons_per_atom": 2.0, "centre_eV": -2.88, "lower_mark_eV": -6.0, "upper_mark_eV": -0.4}, "Pd 4d": {"electrons_per_atom": 9.4, "centre_eV": -3.18, "lower_mark_eV": -4.5, "upper_mark_eV": -1.8}, "Cu 3d": {"electrons_per_atom": 9.8, "centre_eV": -2.35, "lower_mark_eV": -3.8, "upper_mark_eV": -1.6}, "In 5s": {"electrons_per_atom": 1.1, "centre_eV": -6.25, "lower_mark_eV": -7.8, "upper_mark_eV": -1.7}, "In 5p": {"electrons_per_atom": 2.2, "centre_eV": -3.13, "lower_mark_eV": -5.4, "upper_mark_eV": -0.4}}, "states_at_the_fermi_level_per_eV_per_atom": 0.39, "mean_states_per_eV_per_atom_in_ranges_from_the_fermi_level": {"−1.5 to 0 eV": 0.45, "−0.3 to 0 eV": 0.43, "0 to 0.3 eV": 0.35, "0 to 1.5 eV": 0.4}, "shares_at_the_fermi_level_percent": {"In 5p": 31, "Pd 4d": 29, "Y 4d": 17, "In 5s": 4, "Cu 3d": 4, "the rest": 15}, "states_at_the_fermi_level_per_eV_per_atom_of_its_element": {"Y 4d": 0.52, "Pd 4d": 0.23, "Cu 3d": 0.12, "In 5s": 0.071, "In 5p": 0.49}}, "structure": {"cell": {"a": 4.569, "c": 23.097}, "sites": [["Y", "3a", 0, 0, 0], ["Pd", "6c", 0, 0, 0.1268], ["Pd", "6c", 0, 0, 0.3892], ["Cu", "3b", 0, 0, 0.5], ["In", "6c", 0, 0, 0.2448]], "relaxed_in": "r²SCAN", "starting_structure": "a calculated one from the Alexandria database"}, "ground_state": {"method": "r²SCAN", "program": "our DFT code", "energy_above_hull_meV_per_atom": 53, "magnetic_order": "none"}, "notes_on_the_results": {"notes": ["Within 1.5 eV of the Fermi level the density of states, per eV and atom and averaged over about 0.1 eV, is highest (0.78) at the lower end of that range. Within 1.5 eV of the Fermi level it is lowest (0.31) at −0.95 eV."]}, "run_times": {"this_property": ["Our DFT code, r²SCAN single point with density of states (8 atoms, 9×9×9 k-mesh, 17×17×17 k-mesh for the density of states): 28 s on 16 vCPUs (AMD EPYC)."]}}